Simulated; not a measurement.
{"formula": "Ti2N", "space_group": "I4_1/amd", "property": "Raman spectrum", "method": {"name": "harmonic modes at Γ, from force constants by perturbation theory in r²SCAN", "program": "The DFT code, with our own scripts for the modes and their symmetries", "known_error": "In our tests on 8 metals, half of 23 measured Raman lines were met within 2.1%, but three were 13 to 15% off."}, "notes": ["Only a few kinds of bond are examined in naming a mode's motion, so it may also stretch others.", "The lines' areas aren't calculated.", "The k-points can move a metal's low modes far: in our tests a denser mesh raised one by half in one metal, and made a large imaginary one real in another.", "The remaining notes are on the crystal's structure and ground state.", "A real form can lie above another if it is made at high pressure or temperature. DFT can also misrank two forms, as r²SCAN puts rutile above anatase, and hcp Co above bcc."], "caution": "Some of these results are doubtful; see the notes after them.", "values": {"lines_allowed_by_symmetry": 6, "strongest_line_cm-1": null, "strongest_line_percent_of_area": null, "strongest_line_efficiency_1e-9_per_cm_per_sr": null, "total_efficiency_1e-9_per_cm_per_sr": null, "lines": [{"frequency_cm-1": 216, "symmetry": "Eg", "kinetic_energy_and_motion": "Ti 100%"}, {"frequency_cm-1": 294, "symmetry": "A1g", "kinetic_energy_and_motion": "Ti 100%"}, {"frequency_cm-1": 296, "symmetry": "B1g", "kinetic_energy_and_motion": "Ti 91%"}, {"frequency_cm-1": 314, "symmetry": "Eg", "kinetic_energy_and_motion": "Ti 80%, N 20%"}, {"frequency_cm-1": 606, "symmetry": "Eg", "kinetic_energy_and_motion": "N 80%, Ti 20%; stretches Ti–N"}, {"frequency_cm-1": 632, "symmetry": "B1g", "kinetic_energy_and_motion": "N 91%; stretches Ti–N"}], "optical_modes_by_where_symmetry_allows_them": {"Raman": "A1g + 2B1g + 3Eg", "infrared": "A2u + 2Eu", "neither Raman nor infrared": "B2u"}}, "structure": {"origin_choice": 2, "cell": {"a": 4.128, "c": 8.856}, "sites": [["Ti", "8e", 0, 0.25, 0.1061], ["N", "4a", 0, 0.75, 0.125]], "relaxed_in": "r²SCAN", "starting_structure": "a measured one from the Crystallography Open Database"}, "ground_state": {"method": "r²SCAN", "program": "dft", "energy_above_hull_meV_per_atom": 16, "magnetic_order": "none"}, "notes_on_the_results": {"notes": ["In r²SCAN the crystal has no gap, so any laser would be in resonance.", "A separate calculation of its harmonic spectrum, by frozen waves, found no imaginary mode at its own wavevectors.", "The remaining notes are on the crystal's structure and ground state.", "The crystal lies 16 meV per atom above another structure of this formula, a measured one (COD 1100031) in space group P4_2/mnm."]}, "run_times": {"this_property": ["r²SCAN DFPT Γ-point phonons with their ground state (6 atoms, 1,152 k-points): 2.3 min on 16 vCPUs (AMD EPYC)."]}}